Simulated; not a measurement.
{"formula": "TmNbO4", "space_group": "C2/c", "property": "Seebeck coefficient against doping and temperature", "of": {"carriers": "electrons"}, "method": {"name": "Boltzmann equation at a constant relaxation time, on HSE06's bands without spin–orbit coupling, as our own script fitted them to its levels and r²SCAN's", "program": "Our DFT code and BoltzTraP2 26.3.1", "known_error": "In our only tests with gaps over 1 eV in r²SCAN, on three oxides and TiCoSb, whose gaps reach 2.2 eV, it fell short of all 14 measured coefficients, typically by a third. Those tests were with spin–orbit coupling."}, "notes": ["BoltzTraP2 interpolated the bands from 348 k-points that symmetry leaves distinct, and misses further points near the edges by about 2 meV.", "Each mass is that of one parabolic band with as many electrons and the same conductivity or Seebeck coefficient.", "The values without an axis are for grains of all orientations side by side. In so low a symmetry the axes are the conductivity's principal ones, which are found anew at each doping and temperature.", "While one sign of carrier conducts, the coefficient depends on how the relaxation time changes with energy, and not on its length. The second set of values has scattering in proportion to the density of states, which in doped crystals missed measurements by more, nearly always falling short, and sometimes had the wrong sign.", "Doping only moves the Fermi level in the static crystal's bands, which is crude at 10²¹ per cm³. Phonon drag and polarons are left out, and whether the crystal can be so doped or so heated isn't calculated.", "The remaining notes are on the crystal's structure and ground state.", "Tm is calculated as trivalent, with its 4f electrons held in the core, so their moment and levels are left out. Its PAW file is pslibrary's, regenerated with an added f projector that was set by agreement with VASP.", "Tm's empty 4f level may really lie below the conduction band, and narrow the gap.", "The gap in r²SCAN is usually too narrow, unless a real 4f level lies inside it."], "caution": "Some of these results are doubtful; see the notes after them.", "values": {"net_doping_per_cm3": [1e+18, 1e+19, 1e+20, 1e+21], "seebeck_coefficient_microvolt_per_K": {"300 K": [-663, -465, -273, -119], "600 K": [-768, -570, -374, -188], "900 K": [-816, -618, -420, -226]}, "seebeck_coefficient_with_scattering_by_density_of_states_microvolt_per_K": {"300 K": [-586, -388, -198, -57], "600 K": [-691, -493, -297, -119], "900 K": [-751, -552, -355, -165]}, "seebeck_coefficient_by_axis_microvolt_per_K": {"best conducting": {"300 K": [-659, -461, -269, -122], "600 K": [-770, -571, -375, -190], "900 K": [-817, -618, -420, -226]}, "second": {"300 K": [-671, -473, -281, -123], "600 K": [-774, -575, -378, -192], "900 K": [-818, -620, -422, -227]}, "third": {"300 K": [-660, -462, -268, -95], "600 K": [-747, -548, -351, -164], "900 K": [-808, -610, -412, -222]}}, "conductivity_over_relaxation_time_1e18_per_ohm_m_s": {"300 K": [0.015, 0.15, 1.5, 13], "600 K": [0.012, 0.12, 1.2, 11], "900 K": [0.0093, 0.093, 0.92, 8.6]}, "conductivity_over_relaxation_time_by_axis_1e18_per_ohm_m_s": {"best conducting": {"300 K": [0.025, 0.25, 2.4, 20], "600 K": [0.019, 0.19, 1.9, 17], "900 K": [0.015, 0.15, 1.5, 14]}, "second": {"300 K": [0.015, 0.15, 1.5, 14], "600 K": [0.013, 0.13, 1.3, 12], "900 K": [0.01, 0.1, 1.0, 9.4]}, "third": {"300 K": [0.0057, 0.057, 0.56, 4.6], "600 K": [0.0039, 0.039, 0.39, 3.3], "900 K": [0.0028, 0.028, 0.28, 2.5]}}, "fermi_level_above_the_conduction_band_bottom_eV": {"300 K": [-0.13, -0.07, -0.01, 0.08], "600 K": [-0.33, -0.21, -0.09, 0.04], "900 K": [-0.56, -0.38, -0.2, -0.01]}, "conductivity_mass_in_electron_masses": {"300 K": [1.9, 1.9, 1.9, 2.2], "600 K": [2.4, 2.4, 2.4, 2.6], "900 K": [3.0, 3.0, 3.1, 3.3]}, "seebeck_mass_in_electron_masses": {"300 K": [3.7, 3.7, 3.8, 4.5], "600 K": [4.2, 4.2, 4.2, 4.3], "900 K": [4.1, 4.1, 4.1, 4.0]}, "highest_power_factor_over_relaxation_time_1e10_W_per_m_K2_s": {"300 K": 18, "600 K": 38, "900 K": 44}, "doping_at_that_power_factor_per_cm3": {"300 K": 1e+21, "600 K": 1e+21, "900 K": 1e+21}, "seebeck_coefficient_at_that_power_factor_microvolt_per_K": {"300 K": -119, "600 K": -188, "900 K": -226}, "gap_of_these_bands_eV": 5.22}, "structure": {"cell": {"a": 7.015, "b": 10.822, "c": 5.054, "beta": 132.14}, "sites": [["Tm", "4e", 0, 0.1281, 0.25], ["Nb", "4e", 0, 0.6097, 0.25], ["O", "8f", 0.1649, 0.2879, 0.663], ["O", "8f", 0.2499, 0.0322, 0.7934]], "relaxed_in": "r²SCAN", "starting_structure": "a calculated one from the Materials Project"}, "ground_state": {"method": "r²SCAN", "program": "our DFT code", "energy_above_hull_meV_per_atom": 0, "magnetic_order_without_4f_moments": "none"}, "notes_on_the_results": {"notes": ["The bands are r²SCAN's, corrected by a fit to HSE06's own levels at 64 k-points. Near the edges the fit misses a point that is left out of it by about 4 meV, on average.", "The bands have a gap of 5.22 eV, against a gap of 4.13 eV in r²SCAN. The 4f electrons of Tm are held in the core. That leaves out their moments, which would scatter the carriers, and their levels, which may lie in the gap and trap them.", "Within 0.3 eV of their bottom, the conduction bands have minima at a point near k = (0.07, 0, 0.4) (2 valleys), at the zone-boundary point k = (0, 1, 0) (one valley, 0.04 eV higher) and at the zone-boundary point k = (0, 1, 0) (one valley, 0.26 eV higher). Here k is in the reciprocal axes of the conventional cell. Valleys with a barrier of under 15 meV between them count as one.", "These bands leave out spin–orbit coupling, which our DFT code can't give with the PAW files that we made to hold 4f in the core. It would change the coefficient wherever it splits or moves a band's edge. In VASP's r²SCAN, the bands have a gap of 4.10 eV with it, and a gap of 4.11 eV without.", "The highest power factor is sought among the dopings of 10¹⁷ to 10²¹ per cm³ that give the coefficient the carriers' own sign, and leave the Fermi level within 0.5 eV of the gap. At 300, 600 and 900 K it is still rising at one of those limits."]}, "run_times": {"this_property": ["Our DFT code, r²SCAN single point with band energies, 5 runs (12 atoms, 75 k-points): from 10 s (bands at 14 k-points) to 21 s (bands at 88 k-points) on 4 vCPUs (Intel Xeon), summing to 68 s.", "Our DFT code, r²SCAN single point with band energies (12 atoms, 75 k-points, bands at 234 k-points): 11 s on 16 vCPUs (AMD EPYC).", "Gaussian-process model of a hybrid's correction to the bands, 3 runs: 2 s each on 4 vCPUs (AMD EPYC), summing to 6 s.", "Our DFT code, HSE06 single point with band energies, 2 runs (12 atoms, 45 k-points, light settings): 2.3 min (bands at 20 k-points) and 2.4 min (bands at 28 k-points) on 16 vCPUs.", "BoltzTraP2, band interpolation and Boltzmann transport (12 atoms, 11 bands, 348 irreducible k-points): 10 s on 4 vCPUs (AMD EPYC).", "BoltzTraP2, band interpolation and search for valleys (12 atoms, 11 bands, 348 irreducible k-points): 5 s on 4 vCPUs (AMD EPYC).", "Together these used 83 vCPU-minutes."]}}